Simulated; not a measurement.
{"material": "amorphous Be₀.₆Hf₀.₄O₁.₄ on Ge", "family": "amorphous insulators on silicon, germanium and other cubic channels", "design": {"channel": "Ge", "host": "Be", "guest": "Hf", "share": 0.4, "nitrogen": 0}, "what": "one cell of amorphous Be₀.₆Hf₀.₄O₁.₄", "formula": "Be30Hf20O70", "method": "Quenched from the melt with the learned potential PET-MAD, which also gave the vibrations, and relaxed with its cell in r²SCAN (our DFT code). The gap with vibrations is from one snapshot, so its difference from the gap at rest is noisy. A gap is at Γ. It passes over one filled level for every 20 anions, and up to as many empty ones that are spread over fewer than ten atoms. The optical permittivity is from r²SCAN in VASP.", "check_against_measurements": {"summary": "This method failed its check, against internal photoemission from one group on 12 channels and photoemission from seven groups on silicon. Between channels, a change in the insulator's conduction edge over the channel's valence edge was 0.68 eV off (root mean square), where 0.5 was allowed and predicting no change gives 0.70. A change of insulator was 0.69 eV off for electrons, against 0.64, and 0.87 for holes, against 0.92. Without silica, both were about twice as far off as predicting no change. Against internal photoemission, the conduction edges of insulators other than silica lay 0.5 eV too low on silicon, on average, and 0.5 eV too high on germanium. Barriers for holes were 0.7 eV too high on average, and Al₂O₃'s and HfO₂'s on silicon 0.9 to 2.3 eV too high. Nine of the alloy channels weren't compared, SiGe among them. The channel's gap, which the barrier for electrons subtracts, is unchecked, as are the density, the permittivity and the bonds.", "properties": {}}, "caveats": ["By our own rule, a cell is partly crystallised if its cations' strongest Bragg peak is over half a perfect crystal's. Glassy ones have 0.15 to 0.4 of it, and some lie between.", "The hybrid's gaps of these glasses can miss those of real films by about 2 eV either way. Silica's is 9.9 eV against a measured 8.9 (Afanas'ev and Stesmans, 2000)."], "quench_ps": 14.7, "partly_crystallised": false, "density_g_cm3": 6.501, "optical_permittivity_zz": 3.538, "gap_ev": {"r2scan": 4.903, "hse06": 6.036, "dielectric_dependent_pbe0": 7.117, "dielectric_dependent_pbe0_with_vibrations": 6.928}, "cations": {"Be": {"anions_around": 3.667, "median_bond_angstrom": 1.605}, "Hf": {"anions_around": 6.55, "median_bond_angstrom": 2.11}}, "largest_force_left_ev_angstrom": 0.032, "structure_from_learned_potential": {"lattice_angstrom": [[10.818, 0.0, 0.0], [0.0, 10.818, 0.0], [0.0, 0.0, 10.818]], "sites_fractional": [["O", 0.5557, 0.6865, 0.3101], ["Be", 0.9239, 0.0165, 0.4928], ["O", 0.9243, 0.3241, 0.0278], ["O", 0.5692, 0.4029, 0.7316], ["Be", 0.4953, 0.5311, 0.7744], ["O", 0.9573, 0.5854, 0.9835], ["Be", 0.6378, 0.7331, 0.2046], ["Hf", 0.3046, 0.9335, 0.5022], ["O", 0.1373, 0.862, 0.5134], ["Be", 0.3821, 0.3766, 0.468], ["O", 0.2341, 0.1863, 0.369], ["O", 0.4566, 0.8334, 0.533], ["O", 0.4889, 0.1719, 0.7252], ["Hf", 0.7831, 0.2162, 0.9538], ["O", 0.2391, 0.4976, 0.1483], ["O", 0.8005, 0.0783, 0.2522], ["O", 0.1269, 0.1677, 0.0018], ["O", 0.4715, 0.1017, 0.062], ["Be", 0.4992, 0.2847, 0.8178], ["Be", 0.8007, 0.4417, 0.4484], ["O", 0.0768, 0.2687, 0.5161], ["O", 0.7042, 0.2649, 0.1267], ["O", 0.9934, 0.9584, 0.1796], ["O", 0.3779, 0.7718, 0.1548], ["O", 0.6172, 0.9373, 0.685], ["Be", 0.4197, 0.6934, 0.2646], ["Hf", 0.6678, 0.1779, 0.3532], ["Hf", 0.0712, 0.8781, 0.3326], ["Be", 0.5926, 0.5426, 0.076], ["Be", 0.34, 0.2418, 0.2876], ["O", 0.9084, 0.8767, 0.4341], ["Be", 0.2293, 0.5787, 0.4407], ["O", 0.8427, 0.8163, 0.9809], ["Be", 0.3355, 0.7423, 0.0206], ["Hf", 0.521, 0.6488, 0.5], ["O", 0.467, 0.4714, 0.5301], ["O", 0.1897, 0.7423, 0.0039], ["Be", 0.0105, 0.5487, 0.3286], ["O", 0.6694, 0.7737, 0.5056], ["Hf", 0.7642, 0.9259, 0.8292], ["O", 0.5051, 0.2116, 0.2753], ["O", 0.4165, 0.7265, 0.9078], ["O", 0.3521, 0.3796, 0.3348], ["Hf", 0.3077, 0.1098, 0.9689], ["O", 0.3526, 0.4836, 0.7677], ["Hf", 0.8388, 0.3965, 0.1893], ["O", 0.7931, 0.3724, 0.8415], ["Be", 0.9297, 0.7037, 0.6994], ["O", 0.0984, 0.47, 0.6963], ["Be", 0.3095, 0.8926, 0.1842], ["Be", 0.3428, 0.4851, 0.6229], ["O", 0.1036, 0.9554, 0.8869], ["O", 0.0788, 0.7086, 0.7203], ["O", 0.2609, 0.9114, 0.3171], ["O", 0.6035, 0.2847, 0.924], ["Be", 0.0374, 0.071, 0.9489], ["Be", 0.6532, 0.412, 0.8491], ["O", 0.2964, 0.3385, 0.5826], ["O", 0.8495, 0.5892, 0.7728], ["O", 0.2875, 0.8846, 0.6959], ["O", 0.0168, 0.4656, 0.1999], ["O", 0.2533, 0.1581, 0.7878], ["Be", 0.3579, 0.4832, 0.2367], ["Hf", 0.4592, 0.8311, 0.7541], ["O", 0.895, 0.4093, 0.5711], ["O", 0.487, 0.469, 0.1427], ["O", 0.0043, 0.0405, 0.6264], ["Hf", 0.5044, 0.2847, 0.0954], ["Hf", 0.9398, 0.2143, 0.6312], ["O", 0.5963, 0.5444, 0.9079], ["Be", 0.9514, 0.0971, 0.26], ["Be", 0.0905, 0.1936, 0.3709], ["Be", 0.049, 0.4254, 0.5435], ["O", 0.8983, 0.8468, 0.7342], ["O", 0.8131, 0.1224, 0.5176], ["O", 0.6135, 0.2726, 0.5204], ["O", 0.6484, 0.7767, 0.8548], ["Hf", 0.104, 0.6091, 0.1004], ["O", 0.8946, 0.6568, 0.5659], ["O", 0.4405, 0.9743, 0.8799], ["Be", 0.8226, 0.5415, 0.6216], ["Hf", 0.6398, 0.1234, 0.6277], ["O", 0.3043, 0.2466, 0.1388], ["Be", 0.1548, 0.6028, 0.6663], ["Hf", 0.0915, 0.8933, 0.7075], ["O", 0.6939, 0.5172, 0.5352], ["O", 0.0165, 0.2689, 0.7878], ["O", 0.608, 0.6943, 0.0719], ["Hf", 0.231, 0.3472, 0.798], ["O", 0.5068, 0.6544, 0.6888], ["O", 0.759, 0.8016, 0.2337], ["O", 0.5977, 0.0295, 0.4653], ["O", 0.2537, 0.9587, 0.073], ["O", 0.86, 0.5455, 0.3467], ["O", 0.7727, 0.3345, 0.3526], ["O", 0.0165, 0.2301, 0.2419], ["O", 0.3086, 0.1014, 0.5657], ["Be", 0.2317, 0.2231, 0.5116], ["Be", 0.5978, 0.8979, 0.5304], ["Be", 0.5373, 0.016, 0.9755], ["Hf", 0.1291, 0.3184, 0.1147], ["O", 0.0992, 0.515, 0.4362], ["O", 0.0518, 0.6984, 0.263], ["O", 0.137, 0.423, 0.9449], ["O", 0.8966, 0.0606, 0.9687], ["O", 0.2677, 0.6019, 0.5767], ["O", 0.0202, 0.0625, 0.3874], ["O", 0.6792, 0.009, 0.9907], ["Be", 0.1675, 0.8822, 0.9901], ["Be", 0.5942, 0.4065, 0.5829], ["O", 0.3403, 0.616, 0.351], ["O", 0.3811, 0.2935, 0.9187], ["Be", 0.5518, 0.6966, 0.9384], ["Hf", 0.7792, 0.6466, 0.9493], ["Be", 0.3557, 0.1357, 0.694], ["Hf", 0.815, 0.7226, 0.4151], ["Hf", 0.9666, 0.4423, 0.8505], ["Hf", 0.8175, 0.9419, 0.1211], ["O", 0.7417, 0.5184, 0.0934], ["O", 0.7701, 0.1224, 0.7683]]}, "structure_after_r2scan": {"lattice_angstrom": [[10.915, 0.188, 0.127], [0.188, 10.93, -0.032], [0.127, -0.032, 10.624]], "sites_fractional": [["O", 0.543, 0.683, 0.3134], ["Be", 0.9292, 0.0146, 0.494], ["O", 0.9292, 0.3271, 0.0318], ["O", 0.5675, 0.4037, 0.7355], ["Be", 0.4953, 0.5309, 0.7879], ["O", 0.9571, 0.5813, 0.9875], ["Be", 0.631, 0.7356, 0.2092], ["Hf", 0.3087, 0.9188, 0.506], ["O", 0.1402, 0.8557, 0.5149], ["Be", 0.3785, 0.3844, 0.4794], ["O", 0.2357, 0.1866, 0.3596], ["O", 0.4707, 0.8306, 0.5323], ["O", 0.4899, 0.1738, 0.7183], ["Hf", 0.7958, 0.2235, 0.9432], ["O", 0.2288, 0.4931, 0.1334], ["O", 0.8055, 0.0755, 0.2529], ["O", 0.1283, 0.1619, 0.0032], ["O", 0.474, 0.1085, 0.0606], ["Be", 0.5079, 0.281, 0.8148], ["Be", 0.8033, 0.4369, 0.4526], ["O", 0.0844, 0.2629, 0.5193], ["O", 0.7069, 0.266, 0.1285], ["O", 0.9986, 0.9502, 0.1743], ["O", 0.3866, 0.7821, 0.1555], ["O", 0.6208, 0.9323, 0.6793], ["Be", 0.4083, 0.6936, 0.2641], ["Hf", 0.668, 0.1828, 0.3466], ["Hf", 0.0794, 0.88, 0.332], ["Be", 0.585, 0.5462, 0.0832], ["Be", 0.3377, 0.2528, 0.2861], ["O", 0.9163, 0.881, 0.4364], ["Be", 0.2251, 0.5704, 0.4311], ["O", 0.838, 0.8062, 0.9779], ["Be", 0.3319, 0.7521, 0.0268], ["Hf", 0.5585, 0.6465, 0.5006], ["O", 0.4673, 0.4814, 0.5287], ["O", 0.1857, 0.7499, 0.0256], ["Be", 0.0049, 0.5335, 0.3343], ["O", 0.6881, 0.7738, 0.4947], ["Hf", 0.7551, 0.9166, 0.827], ["O", 0.504, 0.2227, 0.2762], ["O", 0.4131, 0.7346, 0.9102], ["O", 0.3399, 0.3887, 0.3433], ["Hf", 0.3125, 0.1172, 0.9633], ["O", 0.3539, 0.5037, 0.7711], ["Hf", 0.8365, 0.397, 0.1906], ["O", 0.785, 0.4072, 0.8709], ["Be", 0.9295, 0.7026, 0.6971], ["O", 0.0988, 0.4571, 0.6916], ["Be", 0.3177, 0.9032, 0.1827], ["Be", 0.374, 0.5604, 0.6371], ["O", 0.0984, 0.9509, 0.8903], ["O", 0.0754, 0.7003, 0.7215], ["O", 0.2641, 0.9144, 0.3179], ["O", 0.6111, 0.2802, 0.92], ["Be", 0.0365, 0.0698, 0.9545], ["Be", 0.6465, 0.4155, 0.858], ["O", 0.3133, 0.3077, 0.5884], ["O", 0.8546, 0.5923, 0.7698], ["O", 0.2868, 0.8745, 0.6999], ["O", 0.0144, 0.4637, 0.2021], ["O", 0.2574, 0.171, 0.7829], ["Be", 0.3414, 0.4884, 0.2348], ["Hf", 0.4597, 0.8361, 0.756], ["O", 0.8978, 0.4061, 0.5725], ["O", 0.4794, 0.4713, 0.1442], ["O", 0.0076, 0.036, 0.629], ["Hf", 0.5064, 0.2886, 0.0928], ["Hf", 0.941, 0.2082, 0.6258], ["O", 0.5833, 0.5459, 0.9131], ["Be", 0.953, 0.0952, 0.257], ["Be", 0.0943, 0.1892, 0.3649], ["Be", 0.0518, 0.4147, 0.5433], ["O", 0.8969, 0.8457, 0.7296], ["O", 0.8183, 0.1219, 0.5194], ["O", 0.6155, 0.2721, 0.522], ["O", 0.6437, 0.7672, 0.8485], ["Hf", 0.0953, 0.6128, 0.108], ["O", 0.8987, 0.6539, 0.561], ["O", 0.448, 0.9787, 0.8777], ["Be", 0.8306, 0.5422, 0.6226], ["Hf", 0.6419, 0.1178, 0.6249], ["O", 0.3051, 0.2544, 0.1336], ["Be", 0.1453, 0.5939, 0.657], ["Hf", 0.0884, 0.8841, 0.7098], ["O", 0.6973, 0.5145, 0.5444], ["O", 0.9548, 0.2556, 0.8025], ["O", 0.6051, 0.696, 0.0744], ["Hf", 0.2524, 0.3593, 0.7859], ["O", 0.491, 0.6495, 0.6844], ["O", 0.7518, 0.8006, 0.2352], ["O", 0.6079, 0.0289, 0.4581], ["O", 0.2624, 0.9634, 0.0665], ["O", 0.8567, 0.538, 0.3503], ["O", 0.7745, 0.3318, 0.3569], ["O", 0.0155, 0.2268, 0.2421], ["O", 0.3083, 0.0862, 0.5588], ["Be", 0.2361, 0.2111, 0.5045], ["Be", 0.606, 0.8967, 0.5229], ["Be", 0.5396, 0.0149, 0.9796], ["Hf", 0.1256, 0.3173, 0.1111], ["O", 0.0975, 0.505, 0.4371], ["O", 0.0292, 0.6994, 0.2757], ["O", 0.1347, 0.403, 0.9307], ["O", 0.8961, 0.0646, 0.98], ["O", 0.2589, 0.6045, 0.5685], ["O", 0.0257, 0.0605, 0.3853], ["O", 0.6767, 0.9896, 0.9976], ["Be", 0.1643, 0.8893, 0.0007], ["Be", 0.5902, 0.4041, 0.5851], ["O", 0.3084, 0.6178, 0.321], ["O", 0.3905, 0.3005, 0.9123], ["Be", 0.5472, 0.6999, 0.9422], ["Hf", 0.7751, 0.6381, 0.9504], ["Be", 0.3554, 0.1666, 0.6686], ["Hf", 0.8409, 0.7262, 0.4008], ["Hf", 0.967, 0.4392, 0.8512], ["Hf", 0.82, 0.9384, 0.1196], ["O", 0.733, 0.52, 0.1034], ["O", 0.7582, 0.1113, 0.7747]]}, "run_times": ["r²SCAN and HSE06 on the channel's crystal in our DFT code (8 atoms): 44 s on 16 vCPUs (Intel Xeon).", "melt, quench and vibrations of the glass with PET-MAD, 6 runs (120 atoms): 1,316 to 4,186 s each on 4 vCPUs (AMD EPYC, Intel Xeon).", "r²SCAN relaxation of the glass in our DFT code, 6 runs (120 atoms): 196 to 1,055 s each on 16 vCPUs (AMD EPYC, Intel Xeon).", "levels of the glass in our DFT code, once with HSE06 and twice with dielectric-dependent PBE0, 6 runs (120 atoms): 458 to 954 s each on 16 vCPUs (AMD EPYC, Intel Xeon).", "melt and quench of the insulator on the channel with PET-MAD, 10 runs (248 atoms): 829 to 1,494 s each on 16 vCPUs (AMD EPYC, Intel Xeon).", "r²SCAN relaxation of the stack in our DFT code, 10 runs (248 atoms): 217 to 675 s each on 16 vCPUs (AMD EPYC, Intel Xeon)."]}